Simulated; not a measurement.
{"formula": "SrLa2", "space_group": "P-3m1", "property": "orbital make-up of the electronic states", "method": {"name": "r²SCAN, with Löwdin's projections of the states", "program": "our DFT code", "known_error": "In our tests on 61 crystals, our DFT code and VASP agreed within 0.05 eV on a centre and 1 point on a share nine times in ten, but another choice of orbitals often changes a share by 10 to 60% of itself, and typically moves a centre by 0.1 eV, or by 0.3 for an early metal's d and 0.7 for a metal's p."}, "notes": ["Our DFT code projects the states on free atoms' orbitals, made orthogonal by Löwdin's method, and our own script averages over energy, so counts and shares are approximate.", "The remaining notes are on the crystal's structure and ground state.", "r²SCAN can give a metal moments that are too large, or that the real one lacks, and can choose the wrong order."], "structure": {"cell": {"a": 3.934, "c": 9.934}, "sites": [["Sr", "1a", 0, 0, 0], ["La", "2d", "1/3", "2/3", 0.3524]], "relaxed_in": "r²SCAN", "starting_structure": "a calculated one from the Alexandria database"}, "values": {"filled_shells": null, "shares_at_the_fermi_level_percent": null}, "ground_state": {"method": "r²SCAN", "program": "our DFT code", "energy_above_hull_meV_per_atom": 68, "magnetic_order": "antiferromagnetic"}, "notes_on_the_results": {"notes": ["A run for this analysis departs from the ground state's: the energy differs by over 25 meV per atom and a moment differs by 0.20 μB. So one of the two isn't converged, or they are in different states. For that reason its figures, which follow, don't count as the crystal's values. Filled states per atom, of the shells that this analysis covers, with their centre, and in brackets their mean energies around the 10% and the 90% mark: La 5d, 2.3 electrons at −0.75 eV (−1.42 to −0.20); La 4f, 0.1 electrons at −0.51 eV (−1.11 to −0.11). Energies are from the Fermi level, and states are counted down to −12 eV, or −17 for La 5d. A shell may have gaps between its marks, and a little weight in a distant band can pull either one far out. The d shell of La is wide enough to take in part of its neighbours' states, so its count can be too high. The f shell of La is empty in the free atom, so what is counted in it is mixed in from other states, and depends much on the projection.", "A run for this analysis departs from the ground state's: the energy differs by over 25 meV per atom and a moment differs by 0.20 μB. So one of the two isn't converged, or they are in different states. For that reason its figures, which follow, don't count as the crystal's values. States at the Fermi level, per eV and per atom of each element: Sr 4d 0.638, La 5d 0.786 and La 4f 0.064. So the states there are 24% Sr 4d, 60% La 5d, 5% La 4f and 11% in other orbitals. The d shells of Sr and La are wide enough to take in part of their neighbours' states, so their shares can be too high. The f shell of La is empty in the free atom, so its share depends much on the projection. All the states, of both spins, per eV and atom: 0.873 at the Fermi level. Below it they average 1.300 over 0.3 eV and 1.424 over 1.5 eV, and above it 1.664 and 2.043. Averaged over about 0.1 eV, the curve that gives those means has 1.384 at its own Fermi level, so the figures at the Fermi level depend much on how the states are smeared and sampled. Within 1.5 eV of the Fermi level, and averaged over about 0.1 eV, that density is highest (3.10) at the upper end of that range. It is lowest (0.98) at the lower end of that range."]}, "run_times": {"this_property": ["Our DFT code, r²SCAN single point with density of states, 8 runs (6 atoms, 1,444-point k-mesh for the density of states, spin-polarised): from 29 s to 1.8 min (both of those: 768 k-points) on 16 vCPUs, summing to 7.5 min.", "Of these, the runs added for the analysis of the shells (methods run: r²SCAN) used 77 vCPU-minutes.", "Of these, the runs added for the analysis of the Fermi level (methods run: r²SCAN) used 43 vCPU-minutes.", "A calculation may also rest on runs that weren't added for it."]}}